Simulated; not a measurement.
{"formula": "LaAlSn", "space_group": "I4_1md", "property": "plasma frequency and Fermi velocity", "method": {"name": "r²SCAN", "program": "The DFT code and BoltzTraP2 26.3.1", "known_error": "In our tests on 28 metals, its plasma frequencies missed the measured ones by 13% in the median and were mostly too high, most of all in the magnets Fe and FeSn, at 1.7 and 2.6 times the measured."}, "notes": ["BoltzTraP2 interpolated the bands from 5397 irreducible k-points. The sums over the Fermi surface are at 300 K, without spin–orbit coupling. The plasma frequency is Drude's, unscreened. All electrons are taken to have one mean free path λ, which isn't calculated. Correlations that make electrons heavier are left out."], "caution": "Some of these results are doubtful; see the notes after them.", "values": {"plasma_frequency_eV": 1.32, "rms_fermi_velocity_1e5_m_per_s": 3.97, "resistivity_times_mean_free_path_1e-16_ohm_m2": 124, "lowest_plasma_frequency_eV": 1.21, "highest_plasma_frequency_eV": 1.37, "resistivity_times_mean_free_path_along_best_axis_1e-16_ohm_m2": 118, "resistivity_times_mean_free_path_along_worst_axis_1e-16_ohm_m2": 138}, "structure": {"cell": {"a": 4.543, "c": 15.708}, "sites": [["La", "4a", 0, 0, 0], ["Al", "4a", 0, 0, 0.4163], ["Sn", "4a", 0, 0, 0.5823]], "relaxed_in": "r²SCAN", "starting_structure": "a calculated one from the Alexandria database"}, "ground_state": {"method": "r²SCAN", "program": "dft", "energy_above_hull_meV_per_atom": 0, "magnetic_order": "none"}, "notes_on_the_results": {"notes": ["The plasma frequency is 1.37 eV in the ab plane and 1.21 along c, with a root mean square of 1.32. On their own k-mesh, these sums have 0.11 states per eV and atom at the Fermi level.", "The resistivity times λ is 118 × 10⁻¹⁶ Ω m² in the ab plane and 138 along c, with a harmonic mean of 124.", "In this method it has few carriers, whose number rests on a slight overlap of the bands, so these figures are only rough.", "The remaining notes are on the crystal's structure and ground state.", "The ground state's bands, in r²SCAN, touch or overlap only slightly, and that functional can close a real gap."]}, "run_times": {"this_property": ["r²SCAN single point with band energies, 2 runs (6 atoms, 288 k-points): 16 s (bands at 60 k-points) and 19 s (bands at 117 k-points) on 4 vCPUs (AMD EPYC).", "r²SCAN single point with band energies, 10 runs (6 atoms, 288 k-points): from 11 s (bands at 320 k-points) to 43 s (bands at 2,699 k-points) on 16 vCPUs (AMD EPYC), summing to 3.5 min.", "BoltzTraP2, band interpolation and Boltzmann transport, 5 runs (6 atoms, 4 bands): from 4 s (60 irreducible k-points) to 33 s (2,044 irreducible k-points) on 4 vCPUs (AMD EPYC), summing to 53 s.", "BoltzTraP2, band interpolation and Boltzmann transport (6 atoms, 4 bands, 5,397 irreducible k-points): 2.7 min on 32 vCPUs (AMD EPYC).", "Together these used 2.5 vCPU-hours."]}}